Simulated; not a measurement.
{"formula": "La3YN4", "space_group": "P2/c", "property": "lattice thermal conductivity", "of": {"temperature_K": 300}, "method": {"name": "harmonic phonons by finite displacements in r²SCAN", "program": "Our DFT code for the forces and phonopy 4.13 for the interpolation, with our own scripts for the force constants and sums", "known_error": "In our tests of r²SCAN, 11 of 136 crystals with a measured structure had an imaginary mode, and in 7 crystals whose lowest mode was at 20i to 73i cm⁻¹, VASP's lay within 9 cm⁻¹ of it."}, "caution": "Some of these results are doubtful; see the notes after them.", "structure": {"cell": {"a": 6.376, "b": 7.37, "c": 6.369, "beta": 109.49}, "sites": [["La", "2e", 0, 0.1224, 0.25], ["La", "2e", 0, 0.6303, 0.25], ["La", "2f", 0.5, 0.3702, 0.25], ["Y", "2f", 0.5, 0.8762, 0.25], ["N", "4g", 0.2528, 0.361, 0.5099], ["N", "4g", 0.263, 0.1232, 0.9961]], "relaxed_in": "r²SCAN", "starting_structure": "a calculated one from the Alexandria database"}, "values": {"conductivity_W_per_m_K": null}, "ground_state": {"method": "r²SCAN", "program": "our DFT code", "energy_above_hull_meV_per_atom": 44, "magnetic_order": "none"}, "notes_on_the_results": {"notes": ["No conductivity was calculated, since the Boltzmann equation needs every phonon to be real.", "There are imaginary modes at 3 of the 8 wavevectors that were calculated. The lowest calculated mode is 186i cm⁻¹ at Γ. It has 90% of its kinetic energy on N. N moves furthest. So the crystal would distort at 0 K, unless zero-point motion prevents it. Heat can make such a structure stable, which harmonic phonons can't show.", "The remaining notes are on the crystal's structure and ground state.", "In r²SCAN, a gap as narrow as this crystal's is often half the real one, or less."]}, "run_times": {"this_property": ["Our DFT code, r²SCAN single point, 115 runs: from 16 s (16 atoms, 256 k-points) to 2.0 min (32 atoms, 128 k-points) on 16 vCPUs, summing to 1.7 h.", "Our DFT code, r²SCAN DFPT permittivity and Born charges with their ground state (16 atoms, 128 k-points, further k-points of its own for the field's response): 2.0 min on 16 vCPUs (AMD EPYC).", "phonopy, phonon spectrum and thermal properties from given force constants (16 atoms): 10 s on 4 vCPUs (Intel Xeon).", "phonopy, phonon density of states from given force constants (16 atoms): 3 s on 4 vCPUs (Intel Xeon).", "Together these used 28 vCPU-hours."]}}